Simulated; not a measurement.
{"formula": "Mg3Sn2O7", "space_group": "Cmc2_1", "property": "phonon spectrum", "method": {"name": "harmonic phonons by finite displacements in r²SCAN", "program": "Our DFT code for the forces and phonopy 4.13 for the interpolation, with our own scripts for the force constants and sums", "known_error": "In our tests of r²SCAN, 11 of 136 crystals with a measured structure had an imaginary mode, and in 7 crystals whose lowest mode was at 20i to 73i cm⁻¹, VASP's lay within 9 cm⁻¹ of it."}, "notes": ["The force constants are from frozen waves at 6 distinct wavevectors, on a superlattice that is at least 10 Å across.", "The LO–TO splitting is from Born charges and ε∞ found by perturbation theory in our DFT code with r²SCAN.", "The optical frequencies at Γ are without the shift of the longitudinal modes.", "The zone's boundary is listed only where a wave doubles the cell.", "The dispersion's lines are in the reciprocal axes of the conventional cell, and run from Γ up to the wave that doubles the primitive cell. A point with * is interpolated, which is least sure for the lowest branches, and can make a real mode imaginary. At ζ = 0 the longitudinal modes have their shift for that direction.", "A negative frequency is an imaginary one.", "Wavevectors q are in the reciprocal axes of the conventional cell.", "The values leave out spin–orbit coupling.", "The remaining notes are on the crystal's structure and ground state.", "The gap in r²SCAN is typically 20 to 30% too narrow, by our tests."], "caution": "Some of these results are doubtful; see the notes after them.", "values": {"has_imaginary_modes": true, "most_imaginary_frequency_cm-1": -88, "most_imaginary_at": "Γ", "highest_frequency_cm-1": 742, "optical_frequencies_at_gamma_cm-1": [-88, 88, 93, 127, 135, 162, 163, 164, 165, 184, 184, 193, 199, 205, 212, 217, 231, 234, 250, 259, 274, 280, 282, 283, 309, 316, 321, 322, 336, 338, 346, 350, 359, 367, 385, 388, 405, 412, 420, 434, 436, 451, 453, 459, 460, 465, 470, 476, 488, 497, 511, 515, 516, 523, 534, 537, 561, 568, 576, 577, 590, 619, 620, 639, 646, 656, 688, 707, 709], "highest_longitudinal_frequency_at_gamma_cm-1": 742, "frequencies_at_zone_boundary_cm-1": {"q = (1/2, 1/2, 0)": [-53, 90, 91, 104, 107, 114, 122, 137, 149, 154, 155, 156, 167, 170, 179, 184, 191, 198, 208, 223, 232, 254, 268, 270, 279, 295, 298, 305, 311, 322, 329, 343, 345, 350, 360, 361, 371, 376, 382, 404, 405, 424, 434, 441, 453, 458, 468, 472, 476, 478, 482, 487, 496, 505, 516, 546, 547, 555, 558, 560, 575, 579, 596, 596, 603, 607, 626, 628, 694, 710, 724, 732], "q = (0, 0, 1/2)": [-14, -14, 90, 90, 124, 124, 139, 139, 146, 146, 159, 159, 172, 172, 176, 176, 203, 203, 224, 224, 235, 235, 257, 257, 286, 286, 317, 317, 322, 322, 345, 345, 347, 347, 360, 360, 383, 383, 400, 400, 424, 424, 436, 436, 443, 443, 462, 462, 480, 480, 488, 488, 503, 503, 520, 520, 554, 554, 568, 568, 574, 574, 599, 599, 609, 609, 629, 629, 706, 706, 722, 722], "q = (1, 0, 1/2)": [41, 41, 95, 95, 106, 106, 131, 131, 153, 153, 166, 166, 172, 172, 176, 176, 205, 205, 217, 217, 259, 259, 268, 268, 283, 283, 301, 301, 307, 307, 328, 328, 355, 355, 372, 372, 382, 382, 403, 403, 430, 430, 433, 433, 443, 443, 454, 454, 483, 483, 484, 484, 518, 518, 536, 536, 546, 546, 548, 548, 583, 583, 589, 589, 616, 616, 627, 627, 708, 708, 721, 721], "q = (1, 0, 0)": [45, 60, 69, 72, 86, 108, 117, 127, 141, 147, 162, 171, 173, 184, 206, 209, 218, 227, 228, 235, 237, 247, 265, 267, 276, 281, 297, 302, 312, 315, 321, 342, 342, 348, 355, 365, 371, 376, 383, 406, 414, 424, 437, 437, 448, 458, 463, 463, 469, 470, 488, 504, 508, 509, 514, 520, 533, 542, 545, 553, 570, 576, 581, 612, 622, 640, 645, 652, 682, 707, 709, 720], "q = (1/2, 1/2, 1/2)": [57, 57, 111, 111, 124, 124, 133, 133, 137, 137, 152, 152, 158, 158, 183, 183, 223, 223, 226, 226, 239, 239, 255, 255, 262, 262, 268, 268, 299, 299, 330, 330, 358, 358, 387, 387, 392, 392, 403, 403, 423, 423, 435, 435, 461, 461, 465, 465, 482, 482, 490, 490, 501, 501, 526, 526, 547, 547, 562, 562, 592, 592, 597, 597, 621, 621, 631, 631, 697, 697, 708, 708]}, "dispersion_cm-1": {"(ζ, 0, 0)": {"ζ = 0": [0, 0, 0, 78, 88, 93, 127, 152, 162, 163, 164, 165, 184, 184, 193, 205, 212, 217, 225, 231, 248, 250, 259, 274, 280, 282, 283, 309, 316, 322, 323, 336, 338, 346, 350, 362, 367, 385, 388, 405, 412, 421, 434, 448, 451, 453, 459, 460, 465, 476, 487, 497, 501, 515, 516, 522, 534, 537, 555, 561, 568, 576, 577, 615, 619, 639, 646, 656, 675, 707, 709, 722], "ζ = 1/2*": [32, 37, 61, 67, 90, 91, 130, 131, 152, 158, 166, 167, 178, 188, 196, 211, 216, 220, 223, 233, 243, 253, 262, 266, 275, 277, 298, 311, 311, 316, 321, 339, 339, 346, 356, 364, 366, 382, 385, 406, 413, 423, 435, 442, 450, 455, 461, 464, 466, 473, 488, 500, 503, 514, 517, 521, 532, 538, 554, 554, 569, 576, 580, 613, 621, 642, 643, 654, 679, 707, 709, 721], "ζ = 1": [45, 60, 69, 72, 86, 108, 117, 127, 141, 147, 162, 171, 173, 184, 206, 209, 218, 227, 228, 235, 237, 247, 265, 267, 276, 281, 297, 302, 312, 315, 321, 342, 342, 348, 355, 365, 371, 376, 383, 406, 414, 424, 437, 437, 448, 458, 463, 463, 469, 470, 488, 504, 508, 509, 514, 520, 533, 542, 545, 553, 570, 576, 581, 612, 622, 640, 645, 652, 682, 707, 709, 720]}, "(0, ζ, 0)": {"ζ = 0": [-88, 0, 0, 0, 88, 93, 127, 135, 162, 163, 165, 183, 184, 184, 199, 202, 205, 217, 227, 231, 234, 250, 259, 274, 280, 282, 286, 309, 316, 321, 330, 336, 338, 349, 350, 359, 367, 388, 388, 405, 414, 420, 434, 435, 453, 459, 460, 465, 469, 470, 487, 497, 511, 514, 516, 523, 534, 537, 554, 568, 575, 576, 590, 608, 619, 620, 639, 646, 688, 699, 709, 742], "ζ = 1/2*": [-53, 88, 89, 96, 115, 115, 131, 131, 148, 149, 157, 162, 164, 167, 177, 182, 200, 201, 206, 214, 233, 260, 266, 272, 280, 287, 300, 306, 313, 322, 329, 343, 346, 351, 356, 368, 368, 372, 384, 404, 405, 424, 434, 441, 452, 459, 471, 472, 476, 477, 479, 485, 497, 505, 515, 547, 548, 553, 557, 562, 574, 580, 595, 597, 603, 606, 627, 627, 694, 710, 724, 732], "ζ = 1": [45, 60, 69, 72, 86, 108, 117, 127, 141, 147, 162, 171, 173, 184, 206, 209, 218, 227, 228, 235, 237, 247, 265, 267, 276, 281, 297, 302, 312, 315, 321, 342, 342, 348, 355, 365, 371, 376, 383, 406, 414, 424, 437, 437, 448, 458, 463, 463, 469, 470, 488, 504, 508, 509, 514, 520, 533, 542, 545, 553, 570, 576, 581, 612, 622, 640, 645, 652, 682, 707, 709, 720]}, "(0, 0, ζ)": {"ζ = 0": [-88, 0, 0, 0, 93, 118, 127, 135, 163, 163, 164, 165, 184, 186, 193, 199, 205, 212, 217, 232, 234, 250, 259, 274, 280, 283, 285, 311, 316, 321, 322, 336, 339, 346, 359, 367, 369, 385, 388, 412, 420, 434, 435, 448, 451, 453, 460, 465, 470, 476, 487, 497, 511, 511, 515, 516, 523, 534, 537, 561, 568, 577, 589, 590, 620, 639, 646, 656, 688, 707, 709, 738], "ζ = 1/4*": [-32, 54, 68, 87, 106, 117, 118, 122, 148, 149, 155, 167, 168, 170, 190, 190, 205, 211, 221, 234, 238, 248, 248, 257, 286, 294, 308, 309, 317, 318, 335, 337, 345, 349, 368, 370, 371, 380, 389, 410, 420, 431, 437, 441, 442, 451, 460, 470, 471, 476, 486, 496, 509, 509, 515, 521, 540, 542, 557, 560, 573, 579, 585, 589, 609, 631, 640, 647, 697, 709, 711, 733], "ζ = 1/2": [-14, -14, 90, 90, 124, 124, 139, 139, 146, 146, 159, 159, 172, 172, 176, 176, 203, 203, 224, 224, 235, 235, 257, 257, 286, 286, 317, 317, 322, 322, 345, 345, 347, 347, 360, 360, 383, 383, 400, 400, 424, 424, 436, 436, 443, 443, 462, 462, 480, 480, 488, 488, 503, 503, 520, 520, 554, 554, 568, 568, 574, 574, 599, 599, 609, 609, 629, 629, 706, 706, 722, 722]}}, "density_of_states": {"bin_width_cm-1": 40, "percent_of_modes": [1, 2, 5, 7, 7, 7, 6, 6, 6, 7, 7, 8, 7, 6, 7, 5, 1, 4, 1], "percent_imaginary": 0.5}, "mean_frequency_cm-1": null, "zero_point_energy_meV_per_atom": null, "vibrational_entropy_J_per_K_mol_atoms": null, "isochoric_heat_capacity_J_per_K_mol_atoms": null}, "structure": {"cell": {"a": 18.393, "b": 5.312, "c": 5.421}, "sites": [["Mg", "4a", 0, 0.2394, 0], ["Mg", "8b", 0.2002, 0.2651, 0.0958], ["Sn", "8b", 0.1054, 0.2523, 0.5374], ["O", "4a", 0, 0.1225, 0.625], ["O", "8b", 0.077, 0.411, 0.2026], ["O", "8b", 0.1371, 0.0691, 0.8491], ["O", "8b", 0.2075, 0.3806, 0.4626]], "relaxed_in": "r²SCAN", "starting_structure": "a calculated one from the Alexandria database"}, "ground_state": {"method": "r²SCAN", "program": "our DFT code", "energy_above_hull_meV_per_atom": 70, "magnetic_order": "none"}, "notes_on_the_results": {"notes": ["There are imaginary modes at 3 of the 6 wavevectors that were calculated. The lowest calculated mode is 88i cm⁻¹ at Γ. It has 67% of its kinetic energy on O, 19% on Mg and 14% on Sn. O moves furthest. So the crystal would distort at 0 K, unless zero-point motion prevents it. Heat can make such a structure stable, which harmonic phonons can't show.", "The sums over the modes don't count as values, since they need every mode to be real. With every imaginary mode, which is 0.5% of all, taken as a real one of the same size, the sums over the zone give a mean frequency of 373 cm⁻¹, a zero-point energy of 69.3 meV per atom, and at 298 K an entropy of 18.0 and a heat capacity of 18.7 J/(K·mol of atoms). The lowest gap in the spectrum runs from 656 to 675 cm⁻¹."]}, "run_times": {"this_property": ["Our DFT code, r²SCAN single point (24 atoms, 96 k-points): 33 s on 4 vCPUs (AMD EPYC).", "Our DFT code, r²SCAN single point, 167 runs: from 11 s (24 atoms, 96 k-points) to 46 s (48 atoms, 48 k-points) on 16 vCPUs, summing to 75 min.", "Our DFT code, r²SCAN DFPT permittivity and Born charges with their ground state (24 atoms, 36 k-points, further k-points of its own for the field's response): 26 s on 16 vCPUs (AMD EPYC).", "phonopy, phonon spectrum and thermal properties from given force constants (24 atoms): 18 s on 4 vCPUs (Intel Xeon).", "phonopy, phonon density of states from given force constants (24 atoms): 7 s on 4 vCPUs (Intel Xeon).", "phonopy, phonon dispersion from given force constants (24 atoms): 2 s on 4 vCPUs (Intel Xeon).", "Together these used 20 vCPU-hours."]}}